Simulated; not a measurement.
{"formula": "Fe2B2O5", "space_group": "P1", "property": "effective masses", "method": {"name": "r²SCAN+U without spin–orbit coupling or phonons, as the bare bands' conductivity masses, averaged over each edge's carriers at 300 K", "program": "The DFT code and BoltzTraP2 26.3.1"}, "notes": ["A carrier's mass is the harmonic mean over directions.", "The distance to the next band is the least at one k-point, among the states within 0.1 eV of the edge.", "The moments are held in their order, which a real crystal may have lost at 300 K. Another order, even of nearly the same energy, can halve or double a heavy mass.", "Values are capped at 50 mₑ. A heavier mass is only rough, and the interpolation's noise can make it far too light.", "These masses can depend strongly on the U, and with the same U two codes differed by a quarter in one of our tests. Real carriers in such a crystal may hop as small polarons, which are left out.", "The remaining notes are on the crystal's structure and ground state.", "In our tests on oxides, the gap in r²SCAN with a U missed measured ones by 0.5 eV on average, and was about as often too wide as too narrow.", "r²SCAN+U can choose the wrong magnetic order, or give one to a crystal that really has none."], "caution": "Some of these results are doubtful; see the notes after them.", "values": {"electron_mass_mₑ": 3.2, "electron_masses_by_direction_mₑ": {"at 3° from a": 1.4, "at 11° from c": 7.7, "at 11° from the normal to the ac plane": 12}, "electron_density_of_states_mass_mₑ": 2.7, "effective_density_of_conduction_states_at_300_K_per_cm3": 1.1e+20, "distance_to_the_next_conduction_band_of_its_spin_eV": 0.21, "hole_mass_mₑ": 22, "hole_masses_by_direction_mₑ": {"at 2° from a": 9.0, "along [01−1]": 44, "at 16° from [011]": "over 50"}, "hole_density_of_states_mass_mₑ": 14, "effective_density_of_valence_states_at_300_K_per_cm3": 1.3e+21, "distance_to_the_next_valence_band_of_its_spin_eV": 0.34}, "structure": {"cell": {"a": 3.167, "b": 4.977, "c": 6.44, "alpha": 68.79, "beta": 88.47, "gamma": 87.11}, "sites": [["Fe", "1a", 0, 0, 0], ["Fe", "1a", 0.4931, 0.51, 0.5945], ["B", "1a", 0.558, 0.4456, 0.1095], ["B", "1a", 0.9189, 0.0803, 0.4948], ["O", "1a", 0.0187, 0.1856, 0.6559], ["O", "1a", 0.4934, 0.7322, 0.0585], ["O", "1a", 0.5135, 0.3115, 0.9616], ["O", "1a", 0.6744, 0.2909, 0.3295], ["O", "1a", 1.0033, 0.8119, 0.4934]], "relaxed_in": "r²SCAN+U (U = 2.5 eV on Fe)", "starting_structure": "a calculated one from the Alexandria database"}, "ground_state": {"method": "r²SCAN+U", "program": "dft", "energy_above_hull_meV_per_atom": 65, "magnetic_order": "antiferromagnetic"}, "notes_on_the_results": {"notes": ["Holes: 8.99 mₑ at 2° from a, 43.7 along [01−1] and 950 at 16° from [011], with a harmonic mean of 22.2. Their density-of-states mass, with all bands and valleys, is 14.0 mₑ. At the edge's own wavevector, the next band of its spin lies 0.40 eV lower. Among the states within 0.1 eV of the edge, that vertical distance falls to about 0.34 eV.", "The magnetic cell is twice as large as the crystal's primitive cell. That folds the bands, so the next band can be the same one, brought from another wavevector.", "The remaining notes are on the crystal's structure and ground state.", "Another structure of this formula, one from the Materials Project in space group P-1, lies 57 meV per atom below the crystal.", "The lowest calculated mixture of competing phases rests on the fitted energy of Fe, with which that metal's compounds are usually off by 0.1 eV for each of its atoms, and seldom by over 0.3. Alloys and other metal-rich compounds of Fe are left out in r²SCAN+U, and one of them might lower the mixture."], "on_the_method": {"known_error": "We have no test on magnets or on bands as narrow as its electrons' and holes', whose masses depend strongly on the functional and the U, and whose real carriers often hop as small polarons."}}, "run_times": {"this_property": ["r²SCAN+U single point with band energies, 5 runs (18 atoms, 220 k-points, spin-polarised): from 23 s (bands at 43 k-points) to 3.5 min (bands at 320 k-points) on 16 vCPUs, summing to 6.2 min.", "BoltzTraP2, band interpolation and Boltzmann transport (18 atoms, 8 bands, 456 irreducible k-points): 15 s on 4 vCPUs (AMD EPYC).", "Together these used 1.7 vCPU-hours."]}}